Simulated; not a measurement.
{"formula": "Tl3La2CeS6", "space_group": "C2/m", "property": "relaxed structure and formation energy", "method": {"name": "r²SCAN+rVV10", "program": "our DFT code", "known_error": "On compounds with a large volume per atom in our tests, it missed measured formation enthalpies by 0.06 eV per atom and volumes by 1.7% on average. Its competing phases and elements may have used any of our builds. Put on one zero, their energies agreed within 0.13 meV per atom in nine of ten, but about one magnetic run in fifty ended in another state."}, "notes": ["A learned potential took the relaxation's first steps, and DFT finished it. No distortion of lower symmetry was looked for, except any that an order of spins or orbitals brings, so the crystal may be unstable against one.", "The values with spin–orbit coupling rest on a further run, with no atom moved and the spins started along c. All the others leave it out. In our tests on six compounds, our DFT code and VASP differed by 0.01 eV per atom on average in the coupling's effect on the formation energy.", "The hull is built from a list of measured and predicted phases of these elements, in the same method. Most of those were relaxed by a learned potential and then loosely by DFT, which in a few left the potential's cell as it was.", "Without spin–orbit coupling, which lowers free atoms of Tl, Pb, Bi and Po, the cohesive energy is too high.", "A label such as Tl1 counts that element's sites, in the structure's order.", "Our list of phases has no other structure of this formula, so none was compared.", "r²SCAN leaves the 4f electron of trivalent Ce at the Fermi level, which can make an insulator a metal. A partly filled 4f shell has several states in r²SCAN, and a calculation can end in one that is up to 0.1 eV per atom above the lowest.", "r²SCAN+rVV10 can choose the wrong magnetic order, or give one to a crystal that really has none.", "The moment on Ce is the spin alone, without the orbital moment, which opposes the spin and is usually larger."], "caution": "Some of these results are doubtful; see the notes after them.", "values": {"formation_energy_eV_per_atom": -1.717, "energy_above_hull_meV_per_atom": 6, "cohesive_energy_eV_per_atom": 4.91, "band_gap_eV": 0.95, "gap_is_direct": false, "least_direct_gap_eV": 0.96, "density_g_per_cm3": 5.92, "volume_Å3_per_atom": 28.6, "magnetic_order": "ferromagnetic", "kind_of_order_is_decided_in_this_method": false, "net_moment_μB_per_formula_unit": 1.0, "formation_energy_with_spin_orbit_eV_per_atom": -1.677, "band_gap_with_spin_orbit_eV": 0.88, "dimensions_of_bonding": 3, "is_polar": false, "nearest_neighbours_Å": {"Ce–S": 2.86, "La–S": 2.89, "Tl–S": 3.25}, "neighbours": {"Tl1": "6 S (4 at 3.25 and 2 at 3.27 Å) [TlS₆ octahedron, angles 80 to 100°]", "Tl2": "6 S (4 at 3.25 and 2 at 3.28 Å) [TlS₆ octahedron, angles 80 to 99°]", "La": "6 S (4 at 2.89 and 2 at 2.90 Å) [LaS₆ octahedron, angles 85 to 95°]", "Ce": "6 S (4 at 2.86 and 2 at 2.87 Å) [CeS₆ octahedron, angles 86 to 94°]", "S1": "1 Ce at 2.87 Å, 2 La at 2.90 Å and 3 Tl (2 at 3.25 and 1 at 3.27 Å)", "S2": "1 Ce at 2.86 Å, 2 La at 2.89 Å and 3 Tl (2 at 3.25 and 1 at 3.28 Å)"}, "lowest_mixture_of_other_formulas": [{"formula": "TlLa5S8", "space_group": "I-4", "share_of_atoms": 0.467, "formation_energy_eV_per_atom": -2.313, "structure_is_from": "the Materials Project"}, {"formula": "TlCeS2", "space_group": "R-3m", "share_of_atoms": 0.333, "formation_energy_eV_per_atom": -1.677, "structure_is_by_analogy": true}, {"formula": "Tl2S", "space_group": "P3", "share_of_atoms": 0.2, "formation_energy_eV_per_atom": -0.418, "structure_is_from": "the Materials Project"}], "energy_above_that_mixture_meV_per_atom": 6}, "structure": {"cell": {"a": 7.336, "b": 12.706, "c": 7.76, "beta": 108.37}, "sites": [["Tl", "2a", 0, 0, 0], ["Tl", "4g", 0, 0.3334, 0], ["La", "4h", 0, 0.1667, 0.5], ["Ce", "2d", 0, 0.5, 0.5], ["S", "4i", 0.2393, 0, 0.7084], ["S", "8j", 0.2342, 0.3349, 0.7074]], "relaxed_in": "r²SCAN+rVV10", "before_relaxation": {"source": "a calculated one from the Alexandria database", "space_group": "C2/m", "cell": {"a": 7.385, "b": 12.788, "c": 7.839, "beta": 108.31}, "sites": [["Tl", "2a", 0, 0, 0], ["Tl", "4g", 0, 0.3335, 0], ["La", "4h", 0, 0.1667, 0.5], ["Ce", "2d", 0, 0.5, 0.5], ["S", "4i", 0.239, 0, 0.7041], ["S", "8j", 0.2322, 0.3355, 0.7032]]}}, "notes_on_the_results": {"notes": ["Through its 6 S, each Tl shares edges with 6 Tl, 4 La and 2 Ce, and corners with 4 La and 2 Ce. Through its 6 S, La shares edges with 6 Tl, 3 La and 3 Ce, and corners with 6 Tl. Through its 6 S, Ce shares edges with 6 Tl and 6 La, and corners with 6 Tl.", "The formation energy is relative to hcp Tl, double hcp La, fcc Ce and orthorhombic S₈.", "The magnetic order is undecided, since the states that were compared may fill their orbitals differently.", "The band gap is indirect, from the zone-boundary point k = (0, 0, 0.5) to the zone-boundary point k = (0.5, 0.5, −0.5). Both edges of the gap belong to the majority spin. The least direct gap within one spin lies at the zone-boundary point k = (0.5, 0.5, −0.5). Here k is in the reciprocal axes of the conventional cell.", "Beside the open 4f shell of trivalent Ce, the gap in r²SCAN+rVV10 usually opens at the 4f levels, and one of this size was typically a third of HSE06's in our tests."]}, "run_times": {"relaxation_and_ground_state": ["The learned potential PET-MAD, first guess at the structure, which DFT may not use (12 atoms): 13 s on 4 vCPUs (AMD EPYC).", "Our DFT code, r²SCAN+rVV10 single point, 2 runs (12 atoms): 7 s (32 k-points, light settings) and 12 s (3×3×3 k-mesh, spin-polarised) on 4 vCPUs (AMD EPYC).", "Our DFT code, r²SCAN+rVV10 single point, 2 runs (24 atoms, spin-polarised, light settings): 19 s (20 k-points) and 25 s (18 k-points) on 16 vCPUs.", "Our DFT code, r²SCAN+rVV10 relaxation, 2 runs (12 atoms, spin-polarised): 90 s (5×5×5 k-mesh, 2 steps) and 2.5 min (4×4×4 k-mesh, 7 steps) on 16 vCPUs.", "Our DFT code, r²SCAN+rVV10 relaxation, 2 runs (24 atoms, spin-polarised, 2 steps): 7.0 min (32 k-points) and 11 min (60 k-points) on 32 vCPUs (AMD EPYC).", "Our DFT code, r²SCAN+rVV10 single point, 5 runs (spin-polarised): from 40 s (24 atoms, 21 k-points, light settings) to 14 min (24 atoms, 60 k-points) on 16 vCPUs, summing to 18 min.", "Our DFT code, r²SCAN+rVV10 single point, 5 runs (12 atoms, spin-polarised, light settings): from 40 s (42 k-points) to 66 s (36 k-points) on 4 vCPUs, summing to 4.4 min.", "Our DFT code, r²SCAN+rVV10 relaxation, 2 runs (24 atoms, spin-polarised): 34 s (60 k-points, 2 steps) and 36 s (32 k-points, 3 steps) on 16 vCPUs (AMD EPYC).", "Our DFT code, r²SCAN+rVV10 single point with band energies, 3 runs (12 atoms, spin-polarised): from 35 s (32 k-points, bands at 17 k-points) to 69 s (5×5×5 k-mesh, bands at 137 k-points) on 16 vCPUs, summing to 2.6 min.", "Our DFT code, r²SCAN+rVV10+SOC single point with band energies (12 atoms, 32 k-points, bands at 17 k-points): 36 s on 16 vCPUs (AMD EPYC).", "Together these used 17 vCPU-hours."]}}